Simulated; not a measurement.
{"material": "amorphous BNbO₄ on Ge", "family": "amorphous insulators on silicon, germanium and other cubic channels", "design": {"channel": "Ge", "host": "B", "guest": "Nb", "share": 0.5, "nitrogen": 0}, "what": "one periodic stack of amorphous BNbO₄ and Ge(001), with two interfaces", "formula": "Nb23B23Ge88O108", "method": "A stack is periodic, with two abrupt interfaces on Ge(001), and has no native oxide, interlayer, hydrogen or fixed charge. The insulator has just enough extra anions to take the electrons of the faces' cut bonds. The insulator was melted and quenched between the faces by the learned potential PET-MAD, with every mass set to 25 u, under restraints that keep the channel whole, its back bonds free of anions, the anions apart and the film unpolarised. Then r²SCAN relaxed it for up to about eight steps at one k-point, with the channel's inner planes held, and lined up the two sides by the potentials at their atoms. The insulator's edges are medians over 6 cells of the glass alone, which PET-MAD quenched and r²SCAN relaxed. They are from PBE0 with 1/ε∞ of exact exchange, in one snapshot of PET-MAD's zero-point and 300 K vibrations. The channel's edges are HSE06's at r²SCAN's lattice, with the valence edge raised as spin–orbit coupling raises r²SCAN's. The code is our DFT code, but for the channel's lattice and spin–orbit shift and the glass's ε∞, which are VASP's.", "check_against_measurements": {"summary": "This method failed its check, against internal photoemission from one group on 12 channels and photoemission from seven groups on silicon. Between channels, a change in the insulator's conduction edge over the channel's valence edge was 0.68 eV off (root mean square), where 0.5 was allowed and predicting no change gives 0.70. A change of insulator was 0.69 eV off for electrons, against 0.64, and 0.87 for holes, against 0.92. Without silica, both were about twice as far off as predicting no change. Against internal photoemission, the conduction edges of insulators other than silica lay 0.5 eV too low on silicon, on average, and 0.5 eV too high on germanium. Barriers for holes were 0.7 eV too high on average, and Al₂O₃'s and HfO₂'s on silicon 0.9 to 2.3 eV too high. Nine of the alloy channels weren't compared, SiGe among them. The channel's gap, which the barrier for electrons subtracts, is unchecked, as are the density, the permittivity and the bonds.", "properties": {}}, "caveats": ["The potential feels no long-range field, and it sets where the ions near the interface end up, and so the interface's dipole. Melting eight pairs again in r²SCAN moved their mean barriers by up to 0.7 eV, and the standard errors leave that out.", "A stack has a gap if r²SCAN gives it over 0.3 eV at its one k-point. The others are averaged in, and the mean is unsound if they are the majority.", "By our own rule, a cell is partly crystallised if its cations' strongest Bragg peak is over half a perfect crystal's. Glassy ones have 0.15 to 0.4 of it, and some lie between.", "The hybrid's gaps of these glasses can miss those of real films by about 2 eV either way. Silica's is 9.9 eV against a measured 8.9 (Afanas'ev and Stesmans, 2000)."], "this_stack": {"electron_barrier_ev": 1.612, "hole_barrier_ev": 3.781, "r2scan_gap_at_one_k_point_ev": 0.91}, "mean_of_all_stacks": {"electron_barrier_ev": 1.481, "hole_barrier_ev": 3.916, "percent_with_a_gap": 90.0}, "partly_crystallised": false, "strongest_bragg_peak_of_the_cations": 0.186, "mean_atom_of_the_channel_faces": {"bonds_to_insulator_anions": 2.125, "bonds_to_insulator_cations": 0.062, "bonds_along_the_face": 0.0, "share_with_under_four_bonds": 0.0}, "largest_force_left_ev_angstrom": 0.138, "quench_ps": 13.8, "structure_from_learned_potential": {"lattice_angstrom": [[11.361, 0.0, 0.0], [0.0, 11.361, 0.0], [0.0, 0.0, 37.904]], "sites_fractional": [["Ge", 0.9803, 0.0234, 0.3923], ["Ge", 0.2639, 0.2425, 0.3679], ["Ge", 0.9862, 0.4873, 0.3692], ["Ge", 0.2558, 0.7632, 0.3702], ["Ge", 0.4863, 0.9807, 0.3697], ["Ge", 0.7806, 0.2799, 0.3757], ["Ge", 0.5177, 0.5199, 0.3753], ["Ge", 0.7404, 0.7142, 0.3733], ["Ge", 0.1283, 0.3713, 0.3358], ["Ge", 0.3795, 0.1171, 0.3313], ["Ge", 0.1088, 0.8931, 0.3414], ["Ge", 0.3798, 0.6263, 0.3364], ["Ge", 0.6272, 0.3757, 0.3391], ["Ge", 0.8833, 0.1277, 0.3402], ["Ge", 0.6376, 0.8686, 0.3384], ["Ge", 0.8763, 0.6213, 0.3325], ["Ge", 0.0008, 0.2484, 0.2998], ["Ge", 0.2426, 0.9926, 0.2991], ["Ge", 0.0045, 0.7563, 0.3005], ["Ge", 0.2521, 0.5015, 0.3002], ["Ge", 0.5059, 0.2529, 0.2998], ["Ge", 0.755, 0.004, 0.3019], ["Ge", 0.5041, 0.7529, 0.2998], ["Ge", 0.7462, 0.4965, 0.2988], ["Ge", 0.125, 0.125, 0.2623], ["Ge", 0.375, 0.375, 0.2623], ["Ge", 0.125, 0.625, 0.2623], ["Ge", 0.375, 0.875, 0.2623], ["Ge", 0.625, 0.125, 0.2623], ["Ge", 0.875, 0.375, 0.2623], ["Ge", 0.625, 0.625, 0.2623], ["Ge", 0.875, 0.875, 0.2623], ["Ge", 0.0, 0.0, 0.2248], ["Ge", 0.25, 0.25, 0.2248], ["Ge", 0.0, 0.5, 0.2248], ["Ge", 0.25, 0.75, 0.2248], ["Ge", 0.5, 0.0, 0.2248], ["Ge", 0.75, 0.25, 0.2248], ["Ge", 0.5, 0.5, 0.2248], ["Ge", 0.75, 0.75, 0.2248], ["Ge", 0.125, 0.375, 0.1873], ["Ge", 0.375, 0.125, 0.1873], ["Ge", 0.125, 0.875, 0.1873], ["Ge", 0.375, 0.625, 0.1873], ["Ge", 0.625, 0.375, 0.1873], ["Ge", 0.875, 0.125, 0.1873], ["Ge", 0.625, 0.875, 0.1873], ["Ge", 0.875, 0.625, 0.1873], ["Ge", 0.0, 0.25, 0.1499], ["Ge", 0.25, 0.0, 0.1499], ["Ge", 0.0, 0.75, 0.1499], ["Ge", 0.25, 0.5, 0.1499], ["Ge", 0.5, 0.25, 0.1499], ["Ge", 0.75, 0.0, 0.1499], ["Ge", 0.5, 0.75, 0.1499], ["Ge", 0.75, 0.5, 0.1499], ["Ge", 0.125, 0.125, 0.1124], ["Ge", 0.375, 0.375, 0.1124], ["Ge", 0.125, 0.625, 0.1124], ["Ge", 0.375, 0.875, 0.1124], ["Ge", 0.625, 0.125, 0.1124], ["Ge", 0.875, 0.375, 0.1124], ["Ge", 0.625, 0.625, 0.1124], ["Ge", 0.875, 0.875, 0.1124], ["Ge", 0.9998, 0.0002, 0.0744], ["Ge", 0.2552, 0.2487, 0.0728], ["Ge", 0.0012, 0.4958, 0.0741], ["Ge", 0.2464, 0.7574, 0.0741], ["Ge", 0.495, 0.0019, 0.0744], ["Ge", 0.7551, 0.2498, 0.075], ["Ge", 0.4953, 0.5017, 0.076], ["Ge", 0.7534, 0.7514, 0.0753], ["Ge", 0.1318, 0.3764, 0.0355], ["Ge", 0.372, 0.1172, 0.0327], ["Ge", 0.1013, 0.8601, 0.036], ["Ge", 0.3826, 0.6369, 0.0389], ["Ge", 0.6154, 0.3673, 0.0417], ["Ge", 0.8846, 0.1327, 0.0358], ["Ge", 0.6287, 0.8802, 0.0402], ["Ge", 0.872, 0.6206, 0.0382], ["Ge", 0.0384, 0.2275, 0.9961], ["Ge", 0.2193, 0.9976, 0.0002], ["Ge", 0.0061, 0.6929, 0.9917], ["Ge", 0.2433, 0.53, 0.0033], ["Ge", 0.5307, 0.226, 0.9994], ["Ge", 0.7361, 0.019, 0.0041], ["Ge", 0.5349, 0.7362, 0.0016], ["Ge", 0.7158, 0.5129, 0.0069], ["O", 0.6228, 0.6264, 0.388], ["Nb", 0.8375, 0.1424, 0.8826], ["Nb", 0.1273, 0.0971, 0.6675], ["O", 0.5355, 0.3101, 0.9598], ["B", 0.4395, 0.7256, 0.6986], ["O", 0.247, 0.5339, 0.5697], ["O", 0.0398, 0.114, 0.8006], ["B", 0.2721, 0.0357, 0.716], ["O", 0.6071, 0.4582, 0.634], ["O", 0.3784, 0.4991, 0.6382], ["O", 0.0451, 0.3614, 0.8077], ["B", 0.2795, 0.2689, 0.8825], ["O", 0.6349, 0.1518, 0.7715], ["Nb", 0.3456, 0.5067, 0.9183], ["O", 0.697, 0.149, 0.7014], ["B", 0.1191, 0.6333, 0.4234], ["B", 0.6806, 0.3901, 0.6196], ["O", 0.6886, 0.8942, 0.4666], ["O", 0.4403, 0.777, 0.8843], ["B", 0.0613, 0.8982, 0.4538], ["O", 0.9491, 0.9921, 0.9384], ["O", 0.2162, 0.6886, 0.409], ["Nb", 0.2352, 0.5628, 0.618], ["O", 0.9664, 0.7969, 0.959], ["O", 0.3005, 0.5247, 0.7737], ["Nb", 0.4066, 0.8657, 0.7707], ["B", 0.4062, 0.9161, 0.4238], ["O", 0.802, 0.9142, 0.9755], ["O", 0.8667, 0.2815, 0.8618], ["B", 0.0049, 0.9834, 0.906], ["O", 0.627, 0.6206, 0.9856], ["Nb", 0.2456, 0.6319, 0.8137], ["O", 0.8821, 0.3909, 0.3883], ["O", 0.2784, 0.7687, 0.7903], ["O", 0.8773, 0.9985, 0.7477], ["O", 0.0166, 0.1447, 0.4209], ["Nb", 0.1847, 0.4144, 0.5381], ["Nb", 0.8174, 0.8782, 0.4442], ["O", 0.348, 0.3505, 0.8992], ["O", 0.2385, 0.2824, 0.7711], ["Nb", 0.7703, 0.4421, 0.8548], ["O", 0.168, 0.8956, 0.47], ["Nb", 0.4883, 0.4796, 0.675], ["O", 0.2063, 0.3007, 0.8552], ["O", 0.6619, 0.5564, 0.8485], ["O", 0.1171, 0.4877, 0.6347], ["B", 0.7802, 0.2867, 0.4962], ["O", 0.9669, 0.5585, 0.9642], ["O", 0.3897, 0.5892, 0.8346], ["O", 0.7963, 0.9652, 0.8811], ["B", 0.1921, 0.6368, 0.4836], ["Nb", 0.8537, 0.1308, 0.7164], ["O", 0.5743, 0.8845, 0.7651], ["O", 0.371, 0.8681, 0.3895], ["O", 0.9682, 0.1241, 0.6789], ["O", 0.6613, 0.7629, 0.8709], ["O", 0.0886, 0.5637, 0.8083], ["O", 0.8957, 0.495, 0.8251], ["O", 0.7245, 0.85, 0.8073], ["B", 0.2685, 0.8308, 0.4696], ["O", 0.1138, 0.958, 0.6433], ["O", 0.287, 0.9998, 0.6809], ["O", 0.1521, 0.7764, 0.6975], ["Nb", 0.2283, 0.8336, 0.6629], ["O", 0.1617, 0.2137, 0.6345], ["O", 0.1565, 0.6528, 0.9897], ["O", 0.8826, 0.2525, 0.7416], ["O", 0.8676, 0.5157, 0.5785], ["Nb", 0.8891, 0.3701, 0.5702], ["B", 0.9064, 0.901, 0.9585], ["O", 0.3248, 0.9796, 0.7436], ["O", 0.3907, 0.7795, 0.6705], ["O", 0.1392, 0.1192, 0.9808], ["O", 0.6964, 0.211, 0.4804], ["O", 0.7496, 0.32, 0.6046], ["B", 0.1597, 0.634, 0.8865], ["O", 0.7176, 0.235, 0.4161], ["B", 0.2514, 0.3036, 0.4693], ["O", 0.2037, 0.5229, 0.8919], ["O", 0.1966, 0.5408, 0.5038], ["O", 0.2823, 0.1537, 0.892], ["O", 0.1024, 0.6429, 0.4587], ["O", 0.6432, 0.367, 0.8927], ["O", 0.9592, 0.8903, 0.4726], ["Nb", 0.7954, 0.8326, 0.8552], ["O", 0.4155, 0.9707, 0.8108], ["O", 0.588, 0.3696, 0.6978], ["O", 0.2102, 0.7278, 0.6239], ["O", 0.0267, 0.396, 0.537], ["O", 0.3105, 0.6793, 0.9313], ["O", 0.4157, 0.7544, 0.7321], ["O", 0.8597, 0.4755, 0.8985], ["B", 0.6149, 0.8277, 0.7948], ["O", 0.3167, 0.4669, 0.9664], ["O", 0.8, 0.3108, 0.53], ["O", 0.2757, 0.9102, 0.9655], ["O", 0.7656, 0.4236, 0.9703], ["B", 0.386, 0.393, 0.4189], ["O", 0.2597, 0.3119, 0.5051], ["O", 0.5318, 0.7549, 0.8102], ["O", 0.9982, 0.0826, 0.8854], ["O", 0.0582, 0.909, 0.4171], ["Nb", 0.3484, 0.3903, 0.7528], ["O", 0.8337, 0.3308, 0.465], ["O", 0.4879, 0.5572, 0.9], ["O", 0.1964, 0.308, 0.5793], ["O", 0.5154, 0.6287, 0.6923], ["O", 0.8327, 0.9961, 0.4085], ["B", 0.3765, 0.0895, 0.9037], ["O", 0.4876, 0.0019, 0.4168], ["O", 0.1938, 0.6969, 0.8576], ["Nb", 0.5201, 0.6665, 0.8592], ["Nb", 0.9018, 0.4321, 0.9437], ["B", 0.3842, 0.0816, 0.8194], ["B", 0.0107, 0.7677, 0.8951], ["O", 0.4395, 0.1761, 0.7174], ["B", 0.1188, 0.2733, 0.6045], ["Nb", 0.5753, 0.2324, 0.729], ["O", 0.0007, 0.2858, 0.6002], ["O", 0.2764, 0.7237, 0.4851], ["Nb", 0.9097, 0.0158, 0.7965], ["O", 0.0753, 0.6758, 0.9079], ["O", 0.2145, 0.1488, 0.402], ["Nb", 0.1535, 0.233, 0.8117], ["O", 0.3584, 0.4284, 0.7044], ["O", 0.3667, 0.3433, 0.3861], ["O", 0.0533, 0.8808, 0.8947], ["O", 0.4689, 0.1662, 0.8268], ["O", 0.3684, 0.8792, 0.4548], ["O", 0.4811, 0.14, 0.9128], ["O", 0.4662, 0.4826, 0.4183], ["Nb", 0.3734, 0.8295, 0.9315], ["O", 0.7802, 0.2001, 0.9264], ["O", 0.181, 0.1158, 0.7172], ["O", 0.3645, 0.9717, 0.9042], ["O", 0.6795, 0.3366, 0.8218], ["O", 0.4999, 0.3527, 0.7642], ["O", 0.5039, 0.8108, 0.9611], ["O", 0.9974, 0.3, 0.9557], ["O", 0.1566, 0.2436, 0.4558], ["O", 0.9072, 0.7375, 0.8793], ["O", 0.9389, 0.8849, 0.8214], ["Nb", 0.6132, 0.2408, 0.9194], ["B", 0.0097, 0.4744, 0.8137], ["Nb", 0.6344, 0.1845, 0.8206], ["O", 0.333, 0.3611, 0.4493], ["B", 0.7486, 0.257, 0.45], ["O", 0.0418, 0.568, 0.4046], ["O", 0.27, 0.1136, 0.8185], ["O", 0.6616, 0.1481, 0.871], ["B", 0.1295, 0.1803, 0.4267], ["O", 0.6348, 0.1171, 0.9821], ["O", 0.8109, 0.745, 0.4134], ["O", 0.7966, 0.0994, 0.8218]]}, "structure_after_r2scan": {"lattice_angstrom": [[11.361, 0.0, 0.0], [0.0, 11.361, 0.0], [0.0, 0.0, 37.904]], "sites_fractional": [["Ge", 0.9451, 0.0575, 0.4027], ["Ge", 0.2514, 0.2466, 0.368], ["Ge", 0.9792, 0.4908, 0.366], ["Ge", 0.2409, 0.771, 0.3682], ["Ge", 0.4785, 0.9823, 0.3706], ["Ge", 0.7706, 0.2974, 0.3754], ["Ge", 0.5151, 0.5286, 0.3739], ["Ge", 0.7327, 0.7222, 0.3713], ["Ge", 0.1231, 0.374, 0.3345], ["Ge", 0.3712, 0.1189, 0.3327], ["Ge", 0.0936, 0.902, 0.3407], ["Ge", 0.369, 0.6301, 0.3373], ["Ge", 0.621, 0.3847, 0.3374], ["Ge", 0.874, 0.1334, 0.3441], ["Ge", 0.6276, 0.8726, 0.3378], ["Ge", 0.8701, 0.6275, 0.3311], ["Ge", 0.9977, 0.2449, 0.3003], ["Ge", 0.2398, 0.9882, 0.2989], ["Ge", 0.0065, 0.7567, 0.2992], ["Ge", 0.2511, 0.5012, 0.2992], ["Ge", 0.5026, 0.2513, 0.2999], ["Ge", 0.7535, 0.0042, 0.3023], ["Ge", 0.4984, 0.7502, 0.2994], ["Ge", 0.7453, 0.4981, 0.2974], ["Ge", 0.125, 0.125, 0.2623], ["Ge", 0.375, 0.375, 0.2623], ["Ge", 0.125, 0.625, 0.2623], ["Ge", 0.375, 0.875, 0.2623], ["Ge", 0.625, 0.125, 0.2623], ["Ge", 0.875, 0.375, 0.2623], ["Ge", 0.625, 0.625, 0.2623], ["Ge", 0.875, 0.875, 0.2623], ["Ge", 0.0, 0.0, 0.2248], ["Ge", 0.25, 0.25, 0.2248], ["Ge", 0.0, 0.5, 0.2248], ["Ge", 0.25, 0.75, 0.2248], ["Ge", 0.5, 0.0, 0.2248], ["Ge", 0.75, 0.25, 0.2248], ["Ge", 0.5, 0.5, 0.2248], ["Ge", 0.75, 0.75, 0.2248], ["Ge", 0.125, 0.375, 0.1873], ["Ge", 0.375, 0.125, 0.1873], ["Ge", 0.125, 0.875, 0.1873], ["Ge", 0.375, 0.625, 0.1873], ["Ge", 0.625, 0.375, 0.1873], ["Ge", 0.875, 0.125, 0.1873], ["Ge", 0.625, 0.875, 0.1873], ["Ge", 0.875, 0.625, 0.1873], ["Ge", 0.0, 0.25, 0.1499], ["Ge", 0.25, 0.0, 0.1499], ["Ge", 0.0, 0.75, 0.1499], ["Ge", 0.25, 0.5, 0.1499], ["Ge", 0.5, 0.25, 0.1499], ["Ge", 0.75, 0.0, 0.1499], ["Ge", 0.5, 0.75, 0.1499], ["Ge", 0.75, 0.5, 0.1499], ["Ge", 0.125, 0.125, 0.1124], ["Ge", 0.375, 0.375, 0.1124], ["Ge", 0.125, 0.625, 0.1124], ["Ge", 0.375, 0.875, 0.1124], ["Ge", 0.625, 0.125, 0.1124], ["Ge", 0.875, 0.375, 0.1124], ["Ge", 0.625, 0.625, 0.1124], ["Ge", 0.875, 0.875, 0.1124], ["Ge", 0.9988, 0.0, 0.0749], ["Ge", 0.2547, 0.2491, 0.0731], ["Ge", 0.0004, 0.4963, 0.0743], ["Ge", 0.2466, 0.7562, 0.0744], ["Ge", 0.4927, 0.0036, 0.0752], ["Ge", 0.7539, 0.2512, 0.0753], ["Ge", 0.4954, 0.5015, 0.076], ["Ge", 0.7529, 0.7503, 0.0761], ["Ge", 0.1302, 0.3758, 0.0356], ["Ge", 0.3715, 0.1189, 0.0327], ["Ge", 0.1027, 0.8612, 0.0368], ["Ge", 0.3801, 0.6343, 0.0382], ["Ge", 0.6157, 0.368, 0.041], ["Ge", 0.8826, 0.1328, 0.0365], ["Ge", 0.6242, 0.8778, 0.0424], ["Ge", 0.8711, 0.6215, 0.0382], ["Ge", 0.0328, 0.2296, 0.997], ["Ge", 0.2156, 0.002, 0.0022], ["Ge", 0.0095, 0.6995, 0.9946], ["Ge", 0.2426, 0.5254, 0.0024], ["Ge", 0.5331, 0.2232, 0.9996], ["Ge", 0.7342, 0.0144, 0.0075], ["Ge", 0.5303, 0.7393, 0.0026], ["Ge", 0.7133, 0.5172, 0.0073], ["O", 0.621, 0.6313, 0.3883], ["Nb", 0.8343, 0.1546, 0.882], ["Nb", 0.1294, 0.0432, 0.6615], ["O", 0.5364, 0.3041, 0.9593], ["B", 0.4601, 0.7061, 0.7002], ["O", 0.2555, 0.4834, 0.571], ["O", 0.0466, 0.1085, 0.8004], ["B", 0.2789, 0.0072, 0.71], ["O", 0.6572, 0.473, 0.6387], ["O", 0.4189, 0.4692, 0.6339], ["O", 0.0314, 0.3605, 0.8047], ["B", 0.2845, 0.2749, 0.8727], ["O", 0.6483, 0.1523, 0.7696], ["Nb", 0.3383, 0.5094, 0.9161], ["O", 0.7134, 0.1345, 0.7], ["B", 0.1318, 0.6239, 0.418], ["B", 0.7095, 0.3948, 0.6209], ["O", 0.6706, 0.8742, 0.4726], ["O", 0.4364, 0.7857, 0.8855], ["B", 0.0397, 0.8928, 0.4533], ["O", 0.937, 0.9995, 0.9442], ["O", 0.2148, 0.7091, 0.4111], ["Nb", 0.2571, 0.5008, 0.6198], ["O", 0.9695, 0.8016, 0.9608], ["O", 0.3176, 0.5202, 0.7761], ["Nb", 0.413, 0.8618, 0.7698], ["B", 0.3918, 0.9074, 0.4227], ["O", 0.7995, 0.9028, 0.9806], ["O", 0.8656, 0.2948, 0.8625], ["B", 0.9981, 0.9989, 0.9126], ["O", 0.6233, 0.6252, 0.9868], ["Nb", 0.2465, 0.6314, 0.8123], ["O", 0.8803, 0.3995, 0.3896], ["O", 0.2827, 0.7662, 0.7882], ["O", 0.8785, 0.9783, 0.7506], ["O", 0.9969, 0.1752, 0.4299], ["Nb", 0.1905, 0.3788, 0.5356], ["Nb", 0.794, 0.884, 0.4473], ["O", 0.341, 0.356, 0.8935], ["O", 0.2067, 0.3039, 0.758], ["Nb", 0.7705, 0.4547, 0.8541], ["O", 0.1425, 0.8532, 0.4667], ["Nb", 0.5166, 0.4757, 0.6733], ["O", 0.2155, 0.3096, 0.8445], ["O", 0.6636, 0.5714, 0.8486], ["O", 0.1648, 0.3987, 0.6383], ["B", 0.7609, 0.3056, 0.4951], ["O", 0.9661, 0.5637, 0.9649], ["O", 0.3858, 0.5991, 0.8369], ["O", 0.7901, 0.9782, 0.8835], ["B", 0.2019, 0.5951, 0.4786], ["Nb", 0.867, 0.1007, 0.7152], ["O", 0.5812, 0.8924, 0.7674], ["O", 0.3596, 0.8708, 0.3873], ["O", 0.974, 0.0695, 0.6773], ["O", 0.6587, 0.7712, 0.8759], ["O", 0.0929, 0.5586, 0.8054], ["O", 0.897, 0.5053, 0.8244], ["O", 0.7257, 0.8625, 0.8118], ["B", 0.2501, 0.8013, 0.4639], ["O", 0.1119, 0.8928, 0.644], ["O", 0.2885, 0.9531, 0.677], ["O", 0.1665, 0.7371, 0.7044], ["Nb", 0.2294, 0.7787, 0.6656], ["O", 0.1515, 0.1448, 0.6241], ["O", 0.1571, 0.6502, 0.9907], ["O", 0.9138, 0.2214, 0.7385], ["O", 0.8958, 0.4958, 0.5822], ["Nb", 0.8963, 0.3537, 0.5675], ["B", 0.9022, 0.9009, 0.9623], ["O", 0.329, 0.9627, 0.7398], ["O", 0.396, 0.7371, 0.6717], ["O", 0.1331, 0.1204, 0.9819], ["O", 0.6809, 0.2264, 0.4793], ["O", 0.7562, 0.3127, 0.6038], ["B", 0.1547, 0.6453, 0.8847], ["O", 0.6965, 0.2605, 0.4151], ["B", 0.2662, 0.3027, 0.4674], ["O", 0.1964, 0.5333, 0.8904], ["O", 0.2059, 0.5113, 0.5036], ["O", 0.2915, 0.1568, 0.8795], ["O", 0.1288, 0.5717, 0.4501], ["O", 0.637, 0.3792, 0.8901], ["O", 0.9399, 0.8824, 0.4735], ["Nb", 0.7924, 0.8412, 0.8602], ["O", 0.4067, 0.9782, 0.8075], ["O", 0.5891, 0.3485, 0.6949], ["O", 0.2053, 0.6537, 0.6322], ["O", 0.0303, 0.3684, 0.534], ["O", 0.311, 0.6811, 0.9314], ["O", 0.4403, 0.7473, 0.733], ["O", 0.8531, 0.4872, 0.8983], ["B", 0.6183, 0.8381, 0.7977], ["O", 0.3096, 0.4648, 0.9635], ["O", 0.7887, 0.3222, 0.5288], ["O", 0.2666, 0.9086, 0.9677], ["O", 0.7614, 0.4342, 0.9693], ["B", 0.3944, 0.3886, 0.419], ["O", 0.2724, 0.2811, 0.5029], ["O", 0.5331, 0.7654, 0.8124], ["O", 0.991, 0.1, 0.893], ["O", 0.0347, 0.938, 0.4192], ["Nb", 0.3411, 0.3953, 0.7473], ["O", 0.8046, 0.3612, 0.4644], ["O", 0.4833, 0.563, 0.9001], ["O", 0.1933, 0.2586, 0.573], ["O", 0.5474, 0.6192, 0.6954], ["O", 0.8035, 0.0287, 0.4216], ["B", 0.3734, 0.0937, 0.8987], ["O", 0.4786, 0.9905, 0.4184], ["O", 0.1823, 0.7021, 0.8542], ["Nb", 0.5179, 0.6766, 0.861], ["Nb", 0.8991, 0.4409, 0.9437], ["B", 0.3894, 0.0953, 0.811], ["B", 0.0134, 0.7866, 0.9003], ["O", 0.4615, 0.1281, 0.7095], ["B", 0.1141, 0.2223, 0.5973], ["Nb", 0.5799, 0.2068, 0.7246], ["O", 0.9978, 0.2503, 0.5952], ["O", 0.269, 0.6951, 0.48], ["Nb", 0.912, 0.0141, 0.7984], ["O", 0.0848, 0.6949, 0.9091], ["O", 0.1784, 0.1584, 0.3999], ["Nb", 0.1506, 0.2419, 0.802], ["O", 0.3722, 0.4495, 0.7016], ["O", 0.3541, 0.3445, 0.3876], ["O", 0.0531, 0.9006, 0.9007], ["O", 0.4778, 0.1699, 0.8226], ["O", 0.3455, 0.8668, 0.4522], ["O", 0.4763, 0.1444, 0.9093], ["O", 0.4734, 0.4785, 0.4166], ["Nb", 0.3644, 0.8355, 0.9332], ["O", 0.7671, 0.2076, 0.9254], ["O", 0.193, 0.0922, 0.7084], ["O", 0.351, 0.9803, 0.9065], ["O", 0.6825, 0.3494, 0.8195], ["O", 0.4777, 0.3189, 0.7573], ["O", 0.4956, 0.8164, 0.9626], ["O", 0.9868, 0.305, 0.9576], ["O", 0.1608, 0.2809, 0.4509], ["O", 0.906, 0.7568, 0.8866], ["O", 0.9401, 0.8923, 0.8269], ["Nb", 0.6045, 0.2511, 0.9157], ["B", 0.0075, 0.4761, 0.8115], ["Nb", 0.6415, 0.1951, 0.8179], ["O", 0.3616, 0.3513, 0.4516], ["B", 0.7259, 0.2813, 0.449], ["O", 0.0561, 0.5958, 0.3918], ["O", 0.2853, 0.143, 0.8014], ["O", 0.6591, 0.1608, 0.8684], ["B", 0.1123, 0.206, 0.4273], ["O", 0.6324, 0.1089, 0.9851], ["O", 0.8004, 0.7707, 0.4103], ["O", 0.8046, 0.1102, 0.8228]]}, "definitions": "The barrier for holes is the channel's valence edge less the insulator's, and that for electrons is the insulator's conduction edge less the channel's. By our own rule, the glass's valence edge passes over one filled level for every 20 anions, which in oxides usually puts it 0.2 to 0.7 eV under the highest, and with nitrogen can put it further. Its conduction edge passes over up to as many empty levels that are spread over fewer than ten atoms.", "run_times": ["r²SCAN and HSE06 on the channel's crystal in our DFT code (8 atoms): 44 s on 16 vCPUs (Intel Xeon).", "melt, quench and vibrations of the glass with PET-MAD, 6 runs (108 atoms): 1,906 to 2,306 s each on 4 vCPUs (AMD EPYC).", "r²SCAN relaxation of the glass in our DFT code, 6 runs (108 atoms): 277 to 721 s each on 16 vCPUs (AMD EPYC, Intel Xeon).", "levels of the glass in our DFT code, once with HSE06 and twice with dielectric-dependent PBE0, 6 runs (108 atoms): 418 to 646 s each on 16 vCPUs (AMD EPYC, Intel Xeon).", "melt and quench of the insulator on the channel with PET-MAD, 10 runs (242 atoms): 735 to 2,216 s each on 16 vCPUs (AMD EPYC, Intel Xeon).", "r²SCAN relaxation of the stack in our DFT code, 10 runs (242 atoms): 326 to 765 s each on 16 vCPUs (Intel Xeon)."]}